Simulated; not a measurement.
{"formula": "CdGaSbSe", "space_group": "R3m", "property": "point defect", "of": {"defect": "Cd vacancy"}, "method": {"name": "r²SCAN+rVV10 supercell at one k-point, searched from several starting structures in PBEsol, corrected for its size, and set against HSE06's band edges", "program": "VASP 6.6.1, with our DFT code for the band edges and the permittivity, and pydefect 0.10.1 for the correction", "known_error": "This sort of defect wasn't checked systematically, but donors' levels deeper than 0.1 eV were 0.4 eV from measured ones on average, and anion vacancies' 0.6 eV, and localised holes were up to 0.8 eV too deep; formation energies were 0.5 eV off for Schottky and Frenkel pairs, nearly all in halides, and a like calculation of neutral oxygen vacancies was 0.8 eV off."}, "notes": ["Charges from +2 to −2 were calculated, in a supercell of 48 atoms whose images lie 11.4 Å apart. There, at one mean-value k-point, away from Γ, VASP relaxed 22 defect structures with PBEsol, and then, with r²SCAN+rVV10, the best at each charge that the defect held. A relaxation stops, often at its first step in the second functional, once it is predicted to gain under 4 meV more in the first or 8 meV in the second, and that gain is counted. One that runs out of steps may have up to 50 meV left. The size correction (after Kumagai and Oba) uses a static permittivity of 12.5 to 12.9 by axis.", "At a charge of 0 or above, the vacancy's holes can bond the anions around it in many ways. So further starting structures brought those anions together, or moved one towards the empty site. The most promising new structures, if any, were also relaxed in r²SCAN+rVV10, and count where it finds them clearly lower. A still lower one isn't ruled out.", "The remaining notes are on the crystal's structure and ground state.", "Without spin–orbit coupling, a narrow gap in r²SCAN+rVV10 of a compound of Sb, Te, Hg or Tl can be too wide as well as too narrow.", "With spin–orbit coupling a gap in r²SCAN+rVV10 is usually too narrow, so it needn't be nearer the real one than the gap without."], "caution": "Some of these results are doubtful; see the notes after them.", "values": {"host_band_gap_eV": 0.97, "stable_charges": [0, -1, -2], "further_charges_may_be_stable": true, "transition_levels": [{"charges": "0/-1", "above_valence_band_eV": null, "below_conduction_band_eV": null}, {"charges": "-1/-2", "above_valence_band_eV": 0.39, "below_conduction_band_eV": 0.57, "kind": "hole localised at the defect"}], "formation_energy_with_fermi_level_at_valence_band_top_eV": {"0": null, "-1": 1.76, "-2": 2.15}, "formation_energy_with_fermi_level_in_mid_gap_eV": 1.18, "growth_for_these_energies": {"favours_the_defect": "most", "chemical_potentials_from_elements_at_0_K_eV": {"Cd": -0.5}, "in_equilibrium_with": ["the phases into which the crystal would decompose, in its place", "elemental Sb", "solid CdSe from the Materials Project", "solid GaSb from the Materials Project", "solid CdGa₂Se₄ from the Materials Project"]}, "opposite_growth": {"chemical_potentials_from_elements_at_0_K_eV": {"Cd": 0.0}, "in_equilibrium_with": ["the phases into which the crystal would decompose, in its place", "elemental Cd"], "adds_to_formation_energy_eV": 0.5}, "unpaired_electrons": {"-1": 1, "-2": 0}}, "structure": {"cell": {"a": 4.305, "c": 21.238}, "sites": [["Cd", "3a", 0, 0, 0], ["Ga", "3a", 0, 0, 0.4956], ["Sb", "3a", 0, 0, 0.8692], ["Se", "3a", 0, 0, 0.3799]], "relaxed_in": "r²SCAN+rVV10", "starting_structure": "a guess, made by putting other elements into a structure that a learned potential had relaxed, and scaling its cell"}, "ground_state": {"method": "r²SCAN+rVV10", "program": "our DFT code", "energy_above_hull_meV_per_atom": 13, "magnetic_order": "none"}, "notes_on_the_results": {"notes": ["Aligned by the mean electrostatic potential, HSE06's valence-band top lies 0.16 eV below r²SCAN+rVV10's, and its conduction-band bottom 0.22 eV above r²SCAN+rVV10's, whose gap is 0.59 eV with the supercell's settings. These values leave out spin–orbit coupling, which narrows the ground state's gap by 0.20 eV. Unless it is said below, a deep level stays put while those edges move, so its depth changes by that edge's shift.", "The level (0/−1) isn't given: a further hole may well be held like the one before it, but this method can't show how deeply. At the level (−1/−2) the hole is localised on a single Sb (one with 3 Ga neighbours). Its energy is taken from the orbital that it empties, in the distorted cell with that orbital filled, since r²SCAN would spread it out, and moves with the valence-band top from r²SCAN to HSE06. In our tests holes that spread this far over their neighbours came out 0.2 to 0.3 eV too deep in a cell of the usual size. It isn't known whether the defect can turn positive.", "At a charge of −2, its 3 nearest Se (at first 2.68 Å away) move about 0.2 Å inwards, and its nearest Sb (at first 2.78 Å away) moves about 0.35 Å inwards. At a charge of −1 the defect has the localised hole. 51% of its orbital is on one Sb, with 19% in all on three Se nearby. The Sb's 3 bonds to Ga, of 2.63 Å, lengthen by 0.02 Å. The Sb moves 0.42 Å relative to those neighbours.", "These energies put the crystal 13 meV per atom above its competing phases of other formulas, which is within the functional's error, so it is taken as level with them, which narrows the chemical potentials' range or fixes them.", "The following capture's numbers are only for information, and aren't settled, since the carrier is loosely trapped, and in GaN such a one's emission came out 0.8 eV too low. At a charge of −1 the defect can capture an electron from the conduction-band bottom, which frees 0.57 eV. The atoms then move, by 5.8 amu^½ Å in mass-weighted distance, and give 0.52 eV to phonons, so the emission peaks at 0.05 eV. Of that relaxation, 0.11 eV is the correction for the cell's size, mostly for the ions' polarisation beyond it. The motion and its forces are only those within the cell. By the forces that set off that motion, the phonons' mean energy is 15 meV, and so the Huang–Rhys factor is 36. That makes the band 0.21 eV wide at half its height in the cold, and 0.39 eV at 300 K. The two states' parabolas cross 0.00 eV up, which is the classical barrier to capture without light. Any error in HSE06's gap passes into these energies.", "These numbers aren't settled, and are only for information. With the Fermi level at the valence-band top, the formation energy came out at 1.73 eV or less at a charge of 0. A bound isn't a run's energy, but that of the next charge with a weakly bound carrier added.", "With the Fermi level at the valence-band top, the formation energy is 3.84 eV at a charge of +2. By these runs that charge is never stable, and in a larger cell the defect may not keep it."]}, "run_times": {"this_property": ["Our DFT code, r²SCAN single point, 2 runs (4 atoms): 6 s (108 k-points) and 8 s (392 k-points) on 4 vCPUs (AMD EPYC).", "Our DFT code, r²SCAN single point with band energies, 4 runs (4 atoms, 196 k-points): from 7 s (bands at 21 k-points) to 24 s (bands at 150 k-points) on 4 vCPUs (AMD EPYC), summing to 47 s.", "Our DFT code, HSE06 single point with band energies (4 atoms, 196 k-points, bands at 3 k-points): 65 s on 16 vCPUs (AMD EPYC).", "Our DFT code, r²SCAN single point with band energies (4 atoms, 196 k-points, bands at 4 k-points): 8 s on 4 vCPUs (AMD EPYC).", "Our DFT code, r²SCAN DFPT Γ-point phonons, permittivity and Born charges with their ground state (4 atoms, 392 k-points, further k-points of its own for the field's response): 49 s on 16 vCPUs (AMD EPYC).", "pydefect, finite-size charge corrections, 21 runs: 2 to 3 s each on 4 vCPUs, summing to 47 s.", "Its runs, timed or not, include those on the perfect crystal, and any on an element, but not those behind its hull of competing phases."]}}